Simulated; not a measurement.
{"formula": "Rb2CeYSe4", "space_group": "P2/m", "property": "orbital make-up of the electronic states", "method": {"name": "r²SCAN+rVV10, with Löwdin's projections of the states", "program": "our DFT code", "known_error": "In our tests on 61 crystals, our DFT code and VASP agreed within 0.05 eV on a centre and 1 point on a share nine times in ten, but another choice of orbitals often changes a share by 10 to 60% of itself, and typically moves a centre by 0.1 eV, or by 0.3 for an early metal's d and 0.7 for a metal's p."}, "notes": ["Our DFT code projects the states on free atoms' orbitals, made orthogonal by Löwdin's method, and our own script averages over energy, so counts and shares are approximate.", "A shell's centre is the mean energy of the middle 80% of its filled states, over all its element's atoms, and its marks are the means around their 10% and 90% points. Its count includes its share of the bonds, so a formally empty shell has one too.", "Energies are from the valence-band top, and states are counted down to −12 eV, or −17 for Rb 4p, Ce 5d, Y 4d and Se 4p. A shell may have gaps between its marks, so its centre is a mean and needn't be a level. Weight in a distant band can pull a mark far out, and the centre too.", "The shares of the highest filled and the lowest empty state are means over any states that are degenerate with them. Those within 0.3 eV can differ, since a flatter band nearby can outweigh that state.", "The rest of the states lies in shells that aren't named, such as most elements' outer s, or in no orbital, as between the atoms. Most metals' empty p shells aren't projected on, so their neighbours' counts and shares take in part of that weight.", "The d shells of Ce and Y are wide enough to take in part of the neighbours' states, so their weight in the filled states can be too high.", "These states are calculated without spin–orbit coupling, which would split Ce 4f, Rb 4p and Se 4p.", "The remaining notes are on the crystal's structure and ground state.", "r²SCAN leaves the 4f electron of trivalent Ce at the Fermi level, which can make an insulator a metal. A partly filled 4f shell has several states in r²SCAN, and a calculation can end in one that is up to 0.1 eV per atom above the lowest.", "r²SCAN+rVV10 can choose the wrong magnetic order, or give one to a crystal that really has none."], "caution": "The crystal's structure or ground state is in some doubt; see the notes after the results.", "structure": {"cell": {"a": 7.445, "b": 4.296, "c": 8.269, "beta": 107.42}, "sites": [["Rb", "1a", 0, 0, 0], ["Rb", "1e", 0.5, 0.5, 0], ["Ce", "1f", 0, 0.5, 0.5], ["Y", "1g", 0.5, 0, 0.5], ["Se", "2m", 0.2427, 0, 0.7018], ["Se", "2n", 0.2751, 0.5, 0.3013]], "relaxed_in": "r²SCAN+rVV10", "starting_structure": "a calculated one from the Alexandria database"}, "values": {"filled_shells": {"Rb 4p": {"electrons_per_atom": 6.0, "centre_eV": -11.78, "lower_mark_eV": -12.3, "upper_mark_eV": -11.5}, "Ce 5d": {"electrons_per_atom": 1.7, "centre_eV": null, "lower_mark_eV": null, "upper_mark_eV": -2.4}, "Ce 4f": {"electrons_per_atom": 1.2, "centre_eV": -0.25, "lower_mark_eV": -2.1, "upper_mark_eV": 0.0}, "Y 4d": {"electrons_per_atom": 1.7, "centre_eV": null, "lower_mark_eV": null, "upper_mark_eV": -2.4}, "Se 4p": {"electrons_per_atom": 4.9, "centre_eV": -2.76, "lower_mark_eV": -3.7, "upper_mark_eV": -1.9}}, "shares_within_0.3_eV_of_the_valence_band_top_percent": {"Ce 4f": 99}, "shares_within_0.3_eV_of_the_conduction_band_bottom_percent": {"Ce 4f": 81, "Y 4d": 7, "Ce 5d": 5, "Se 4p": 3, "the rest": 4}, "shares_of_the_highest_filled_state_percent": {"Ce 4f": 100}, "shares_of_the_lowest_empty_state_percent": {"Y 4d": 43, "Ce 5d": 33, "Se 4p": 6, "the rest": 18}}, "ground_state": {"method": "r²SCAN+rVV10", "program": "our DFT code", "energy_above_hull_meV_per_atom": 6, "magnetic_order": "antiferromagnetic", "kind_of_order_is_decided_in_this_method": false}, "notes_on_the_results": {"notes": ["Part of Ce 5d lies far down, among the s bands, which pull its lower mark down to −12.0 eV, and can pull its centre too, which comes out at −3.88 eV, so neither is given as a value.", "Part of Y 4d lies far down, among the s bands, which pull its lower mark down to −11.5 eV, and can pull its centre too, which comes out at −3.73 eV, so neither is given as a value.", "The highest energy at which Rb 4p holds most of the states is −11.30 eV, and the next band begins 6.85 eV above that.", "The remaining notes are on the crystal's structure and ground state.", "The magnetic order is undecided, since the lowest states are too close to rank with confidence.", "The gap depends on the order: in r²SCAN+rVV10 and on the same k-points, another state, with a net moment of 1.0 μB per formula unit, has a gap that is 0.07 eV narrower.", "Beside the open 4f shell of trivalent Ce, the gap in r²SCAN+rVV10 usually opens at the 4f levels, and one of this size was typically a third of HSE06's in our tests."]}, "run_times": {"this_property": ["Our DFT code, r²SCAN+rVV10 single point with density of states (16 atoms, 4×4×4 k-mesh, 392-point k-mesh for the density of states, spin-polarised): 65 s on 16 vCPUs (AMD EPYC)."]}}